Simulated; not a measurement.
{"formula": "CaSe2O6", "space_group": "P2_1/c", "property": "refractive index and optical absorption", "method": {"name": "r²SCAN by independent particles, moved to HSE06's gap, without excitons, local fields, phonons or spin–orbit coupling", "program": "dft", "known_error": "In our tests on 54 crystals with direct gaps over 1.2 eV, it missed the refractive index measured below the gap by 3% on average, while Abbe numbers were about a quarter too high, and absorption near the edge was often only half the measured."}, "notes": ["Coordinates of k are in the reciprocal axes of the conventional cell.", "The remaining notes are on the crystal's structure and ground state.", "The gap in r²SCAN is typically 20 to 30% too narrow, by our tests."], "structure": {"cell": {"a": 6.961, "b": 12.671, "c": 8.421, "beta": 125.73}, "sites": [["Ca", "4e", 0.1111, 0.0878, 0.2166], ["Se", "4e", 0.2293, 0.1403, 0.859], ["Se", "4e", 0.3937, 0.6684, 0.7613], ["O", "4e", 0.0359, 0.2296, 0.7126], ["O", "4e", 0.1515, 0.0226, 0.7669], ["O", "4e", 0.1879, 0.5765, 0.6288], ["O", "4e", 0.3035, 0.1511, 0.0812], ["O", "4e", 0.3966, 0.1049, 0.5437], ["O", "4e", 0.4979, 0.1728, 0.9025]], "relaxed_in": "r²SCAN", "starting_structure": "a calculated one from the Alexandria database"}, "values": {"refractive_index_at_long_wavelengths": 1.71, "electronic_permittivity": 2.92, "refractive_index_at_589_nm": 1.74, "refractive_index_at_589_nm_by_polarisation": {"along b": 1.68, "at 15° from a": 1.75, "at 21° from c": 1.78}, "birefringence_at_long_wavelengths": 0.089, "birefringence_at_589_nm": 0.099, "abbe_number": 36, "onset_of_direct_absorption_at_1_per_μm_eV": 5.27, "onset_above_band_gap_eV": 0.21, "onset_of_direct_absorption_at_10_per_μm_eV": 5.35, "direct_absorption_at_589_nm_per_μm": 0, "efficiency_of_an_ideal_solar_cell_0.5_μm_thick_by_direct_absorption_percent": 0.0}, "ground_state": {"method": "r²SCAN", "program": "dft", "energy_above_hull_meV_per_atom": 51, "magnetic_order": "none"}, "notes_on_the_results": {"notes": ["Every transition is moved up by 1.08 eV, which makes the least direct gap 5.27 eV, as in HSE06. The band gap in HSE06 is 5.06 eV, and without phonons nothing is absorbed between the two.", "The transition across r²SCAN's least direct gap, at a point near k = (0.38, 0, −0.75), is weak: its Kane energy 2|p|²/m is 0.26 eV, as a mean over polarisations. The first transition at that point whose mean Kane energy is 1 eV or more lies 1.42 eV higher. But absorption is strong just above that gap, so the transition across the least direct gap doesn't describe the edge.", "Some polarisation reaches 1 per μm at 5.27 eV, and at 5.40 eV all of them do, a spread of 0.13 eV. The first polarisation lies at 20° from c and the last at 53° from a, 87° apart.", "Up to 12 eV, the mean ε₂, smoothed by 0.1 eV, has peaks of 2.1 at 5.6 eV, 2.7 at 7.7 eV and 3.4 at 10.7 eV.", "The onsets share the error of HSE06's gap. In our tests on crystals other than halides to which it gave 4 to 6 eV, HSE06 missed 14 measured band gaps by 0.4 eV on average, nearly always too narrow, and 28 edges of absorption by as much, either way."]}, "run_times": {"this_property": ["HSE06 single point with band energies (36 atoms, 12 k-points, bands at 7 k-points): 30 s on 32 vCPUs (AMD EPYC).", "r²SCAN single point with independent-particle optics (36 atoms, 32 k-points, 298 bands, k·p interpolation between the k-points): 64 s on 16 vCPUs (AMD EPYC).", "r²SCAN single point with independent-particle optics (36 atoms, 32 k-points, 1 k-point for the optics, 87 empty bands): 30 s on 16 vCPUs (AMD EPYC).", "Together these used 41 vCPU-minutes."]}}